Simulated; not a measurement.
{"formula": "Zn2Cr2O7", "space_group": "Cm", "property": "band gap and magnetic moments under pressure", "method": {"name": "r²SCAN+U (U = 1 eV on Cr), from cells of slightly less and more volume with the shape and atoms relaxed, at 0 K", "program": "dft", "known_error": "In our tests of r²SCAN on nine mostly stiff crystals without moments, the gap's dE/d ln V was on average 1.0 eV from the measured one and its dE/dP 7 meV per GPa, though a soft crystal's error per GPa can be many times that, and those tests say nothing of a magnet's slopes."}, "notes": ["The remaining notes are on the crystal's structure and ground state.", "r²SCAN+U can choose the wrong magnetic order, or give one to a crystal that really has none.", "With a U, an order of the d orbitals can distort a crystal far more than it really does."], "caution": "Some of these results are doubtful; see the notes after them.", "values": {"gap_slope_with_pressure_meV_per_GPa": -17.9, "gap_slope_with_log_volume_eV": 1.84, "least_direct_gap_slope_with_log_volume_eV": null, "log_moment_slope_with_log_volume": 0.0, "hydrostatic_bulk_modulus_GPa": 103}, "structure": {"cell": {"a": 6.55, "b": 8.399, "c": 5.051, "beta": 107}, "sites": [["Zn", "4b", 0, 0.1865, 0], ["Cr", "2a", 0.2059, 0, 0.6313], ["Cr", "2a", 0.6806, 0, 0.4474], ["O", "2a", 0.0709, 0, 0.2679], ["O", "2a", 0.4851, 0, 0.5863], ["O", "2a", 0.9145, 0, 0.7118], ["O", "4b", 0.1732, 0.3427, 0.2614], ["O", "4b", 0.2488, 0.1778, 0.8264]], "relaxed_in": "r²SCAN+U (U = 1 eV on Cr)", "starting_structure": "a calculated one from the Alexandria database"}, "ground_state": {"method": "r²SCAN+U", "program": "dft", "energy_above_hull_meV_per_atom": 78, "band_gap_eV": 0.75, "magnetic_order": "ferromagnetic"}, "notes_on_the_results": {"notes": ["With 2% less and more volume (steps of 0.02 in ln V), and the shape and atoms relaxed, in the same magnetic order, the pressure changes by +2.09 and −2.02 GPa, which is a bulk modulus of 103 GPa. Each 1% of volume changes a by 0.46%, b by 0.27% and c by 0.47%, and the angles too.", "The r²SCAN+U gap changes by −37 meV when squeezed and by +37 meV when stretched, so dE/d ln V is 1.84 eV and dE/dP is −17.9 meV per GPa.", "The least direct gap changes by −49 meV when squeezed and by +30 meV when stretched. Those make no single slope. The squeezed side alone gives a dE/d ln V of 2.45 eV and the stretched side 1.48, and neither counts as a result.", "The integral of the spin density's size, which is 0.22 μB per atom, changes by +0.04% when squeezed and by +0.04% when stretched, so d ln m/d ln V is 0.00. The net moment doesn't change.", "The remaining notes are on the crystal's structure and ground state.", "The crystal's relaxation began in space group C2/m with 11 atoms in the primitive cell, and didn't keep that symmetry.", "In our tests on oxides of tetravalent or pentavalent Cr, so narrow a gap in r²SCAN with a U was typically a quarter of HSE06's. So it may be several times too narrow, though the only one that we could set against measurement was too wide."]}, "run_times": {"this_property": ["r²SCAN+U relaxation in a fixed cell, 9 runs (11 atoms, 288 k-points, spin-polarised): from 20 s (4 steps) to 97 s (7 steps) on 16 vCPUs, summing to 7.1 min.", "r²SCAN+U single point with band energies, 3 runs (11 atoms, 288 k-points, spin-polarised): from 15 s (bands at 76 k-points) to 32 s (bands at 67 k-points) on 16 vCPUs, summing to 69 s.", "Together these used 2.2 vCPU-hours."]}}